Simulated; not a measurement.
{"formula": "YMgInSe3", "space_group": "Cmcm", "property": "lattice thermal conductivity", "of": {"temperature_K": 300}, "method": {"name": "harmonic phonons by finite displacements in r²SCAN+rVV10", "program": "Our DFT code for the forces and phonopy 4.13 for the interpolation, with our own scripts for the force constants and sums", "known_error": "In our tests of r²SCAN, 11 of 136 crystals with a measured structure had an imaginary mode, and in 7 crystals whose lowest mode was at 20i to 73i cm⁻¹, VASP's lay within 9 cm⁻¹ of it."}, "notes": ["The remaining notes are on the crystal's structure and ground state.", "The gap in r²SCAN+rVV10 is typically 20 to 30% too narrow, by our tests."], "caution": "Some of these results are doubtful; see the notes after them.", "structure": {"cell": {"a": 4.174, "b": 14.069, "c": 11.097}, "sites": [["Y", "4a", 0, 0, 0], ["Mg", "4c", 0, 0.4522, 0.25], ["In", "4c", 0, 0.7398, 0.25], ["Se", "4c", 0, 0.063, 0.25], ["Se", "8f", 0, 0.3659, 0.0519]], "relaxed_in": "r²SCAN+rVV10", "starting_structure": "a calculated one from the Open Quantum Materials Database"}, "values": {"conductivity_W_per_m_K": null}, "ground_state": {"method": "r²SCAN+rVV10", "program": "our DFT code", "energy_above_hull_meV_per_atom": 111, "magnetic_order": "none"}, "notes_on_the_results": {"notes": ["No conductivity was calculated, since the Boltzmann equation needs every phonon to be real.", "There are imaginary modes at 5 of the 6 wavevectors that were calculated. The lowest calculated mode is 31i cm⁻¹ at Γ. It has 74% of its kinetic energy on In and 20% on Se, and moves the atoms mostly along c. In moves furthest. So the crystal would distort at 0 K, unless zero-point motion prevents it. Heat can make such a structure stable, which harmonic phonons can't show."]}, "run_times": {"this_property": ["Our DFT code, r²SCAN+rVV10 single point (12 atoms, 96 k-points): 40 s on 4 vCPUs (Intel Xeon).", "Our DFT code, r²SCAN+rVV10 single point, 54 runs: from 12 s (12 atoms, 96 k-points) to 85 s (24 atoms, 48 k-points) on 16 vCPUs, summing to 35 min.", "Our DFT code, r²SCAN DFPT permittivity and Born charges with their ground state (12 atoms, 81 k-points, further k-points of its own for the field's response): 90 s on 16 vCPUs (Intel Xeon).", "phonopy, phonon spectrum and thermal properties from given force constants (12 atoms): 3 s on 4 vCPUs (AMD EPYC).", "phonopy, phonon density of states from given force constants (12 atoms): 2 s on 4 vCPUs (AMD EPYC).", "Together these used 9.9 vCPU-hours."]}}